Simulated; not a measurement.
{"formula": "YMg14Al", "space_group": "Amm2", "property": "optical response and colour of a metal", "method": {"name": "r²SCAN", "program": "dft", "known_error": "In our tests on 21 metals, its reflectance near 633 nm missed the measured one by 4 percentage points in the median, but by 19 to 28 in copper, TiN and AuAl₂, and in an earlier test by 38 in VN."}, "notes": ["The spectrum is that of independent particles, without local fields or spin–orbit coupling. The free electrons' damping isn't calculated, but taken as 0.1 eV. The transitions between bands are smeared by 0.1 eV, and their lifetimes, which would smooth peaks and dips, are left out.", "A reflectance is a flat surface's at normal incidence, and the colour is that of its mirror reflection in daylight. They and ε are means over polarisations. The film is free-standing and has that mean ε, and the sunlight is AM1.5G. The sphere is far smaller than the wavelength, and a value for a range is a mean over photon energy.", "The lowest plasmon is taken as the first energy at which ε₁ rises through zero with an ε₂ under 2, or under 5 if that zero is sharp. The strongest peak of energy loss can lie far higher. Over 8 eV ε₁ often grazes zero, so the plasmon can be many eV wide, and another zero could have counted. Its energy hasn't been tested against measurement."], "caution": "The crystal's structure or ground state is in some doubt; see the notes after the results.", "values": {"unscreened_plasma_energy_of_free_electrons_eV": 4.25, "least_unscreened_plasma_energy_over_polarisations_eV": 3.29, "polarisation_of_plasmon_and_onset": "along c", "lowest_plasmon_eV": 11.31, "interband_onset_eV": null, "reflectance_percent": {"450 nm": 82, "550 nm": 82, "633 nm": 83, "650 nm": 83}, "permittivity_at_633_nm": {"ε1": -26, "ε2": 15}, "interband_ε2": {"0.5 eV": 179, "0.75 eV": 114, "1 eV": 74, "1.25 eV": 48, "1.5 eV": 28, "2 eV": 14, "3 eV": 5.3, "5 eV": 1.2}, "plasmonic_quality_−ε1/ε2_at_633_nm": 1.7, "colour_CIELAB": {"L*": 93, "a*": 0, "b*": 1, "C*": 1}, "sunlight_absorbed_by_an_opaque_piece_percent": 17, "daylight_through_a_10_nm_film_percent": 23, "width_of_hyperbolic_range_eV": 0.0, "absorption_of_a_small_sphere_in_water_um2_per_um3": {"400 to 700 nm": 9.2, "700 to 1350 nm": 1.8}, "mean_interband_ε2_from_800_to_2500_nm": 82}, "structure": {"cell": {"a": 10.246, "b": 6.298, "c": 11.316}, "sites": [["Y", "2a", 0, 0, 0], ["Mg", "2b", 0.5, 0, 0.0074], ["Mg", "2b", 0.5, 0, 0.5054], ["Mg", "4c", 0.2354, 0, 0.3488], ["Mg", "4c", 0.2573, 0, 0.8418], ["Mg", "4d", 0, 0.2439, 0.7498], ["Mg", "4e", 0.5, 0.2452, 0.2577], ["Mg", "8f", 0.2521, 0.2498, 0.5943], ["Al", "2a", 0, 0, 0.5158]], "relaxed_in": "r²SCAN", "starting_structure": "a calculated one from the Alexandria database"}, "ground_state": {"method": "r²SCAN", "program": "dft", "energy_above_hull_meV_per_atom": 51, "magnetic_order": "none"}, "notes_on_the_results": {"notes": ["The free electrons' plasma energy is 4.25 eV (3.3 along a, 4.7 along b and 4.7 along c). The plasmon is given for light polarised along c, where the crystal conducts best. With the transitions between bands, the lowest plasmon lies at 11.31 eV, where that polarisation's ε₁ rises through zero and ε₂, with the free electrons' part, is 0.10.", "For light polarised along c, the ε₂ of the transitions between bands is already over 1 at 0.3 eV, the lowest energy that is looked at, so no onset is given. A clear window, in which it stays under 1 just above the plasmon, is looked for only where the plasmon lies under 5 eV.", "At 633 nm, depending on the polarisation, it reflects 86% along a, 81% along b and 82% along c, a contrast of 5 points.", "The absorption of a small sphere of it in water has no strong, clear peak between 0.5 and 5 eV, but rises to 321 μm² per μm³ by 5 eV. The sphere's plasmon needs ε₁ near −3.5 and a small ε₂.", "From 0.3 eV, the lowest energy that is looked at, to 0.54 eV, ε₁ is negative for one polarisation and positive for another. But to count as hyperbolic it has to be larger in size than ε₂ in both, and no such range is 0.05 eV wide. Within that stretch it comes nearest at 0.48 eV, where ε is 6.3 + 188i along a, −89 + 203i along b and −92 + 204i along c.", "The remaining notes are on the crystal's structure and ground state.", "Learned potentials relaxed some other structures of this formula and put them higher, and DFT didn't calculate them, so one may still be lower."]}, "run_times": {"this_property": ["r²SCAN single point with independent-particle optics (16 atoms, 180 k-points, 90-point k-mesh for the optics, 190 bands, k·p interpolation between the k-points): 70 s on 16 vCPUs (AMD EPYC)."]}}